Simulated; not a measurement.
{"formula": "Cr2Ti3Sn(PO4)6", "space_group": "P1", "property": "refractive index and optical absorption", "method": {"name": "r²SCAN+U by independent particles, moved to HSE06's gap, without excitons, local fields, phonons or spin–orbit coupling", "program": "dft", "known_error": "We have no test on magnets, and in our tests on 54 other crystals with direct gaps over 1.2 eV, it missed the refractive index measured below the gap by 3% on average."}, "notes": ["HSE06 can hold up moments and open a false gap in a compound that is really a metal, as many with one d electron or a mixed valence are.", "The onsets share the error of HSE06's gap. In our tests on 44 magnetic insulators of 3d metals, HSE06 missed the measured gap, mostly an edge of absorption, by 0.7 eV on average, and was usually too wide.", "Coordinates of k are in the reciprocal axes of the conventional cell.", "The remaining notes are on the crystal's structure and ground state.", "In our tests on oxides, the gap in r²SCAN with a U missed measured ones by 0.5 eV on average, and was about as often too wide as too narrow.", "r²SCAN+U can choose the wrong magnetic order, or give one to a crystal that really has none.", "With a U, an order of the d orbitals can distort a crystal far more than it really does."], "caution": "Some of these results are doubtful; see the notes after them.", "structure": {"cell": {"a": 8.489, "b": 8.494, "c": 8.68, "alpha": 118.42, "beta": 91.64, "gamma": 118.94}, "sites": [["Cr", "1a", 0, 0, 0], ["Cr", "1a", 0.4937, 0.0066, 0.5053], ["Ti", "1a", 0.135, 0.7203, 0.8604], ["Ti", "1a", 0.3477, 0.3009, 0.6514], ["Ti", "1a", 0.6381, 0.7241, 0.3629], ["Sn", "1a", 0.8492, 0.2954, 0.147], ["P", "1a", 0.043, 0.8103, 0.2606], ["P", "1a", 0.2431, 0.5229, 0.4688], ["P", "1a", 0.443, 0.2208, 0.9635], ["P", "1a", 0.5438, 0.7983, 0.0387], ["P", "1a", 0.7325, 0.4901, 0.5411], ["P", "1a", 0.9487, 0.2179, 0.7571], ["O", "1a", 0.0115, 0.5929, 0.2004], ["O", "1a", 0.055, 0.8402, 0.098], ["O", "1a", 0.0839, 0.3389, 0.2765], ["O", "1a", 0.1089, 0.2017, 0.6901], ["O", "1a", 0.1752, 0.6312, 0.6168], ["O", "1a", 0.2389, 0.9857, 0.4216], ["O", "1a", 0.2505, 0.0406, 0.9478], ["O", "1a", 0.3091, 0.4056, 0.5149], ["O", "1a", 0.3928, 0.8322, 0.999], ["O", "1a", 0.4021, 0.6976, 0.4482], ["O", "1a", 0.417, 0.1903, 0.7728], ["O", "1a", 0.4899, 0.4357, 0.12], ["O", "1a", 0.4982, 0.5787, 0.878], ["O", "1a", 0.5626, 0.826, 0.2261], ["O", "1a", 0.5741, 0.3152, 0.5657], ["O", "1a", 0.6026, 0.1865, 0.9847], ["O", "1a", 0.6646, 0.6052, 0.5002], ["O", "1a", 0.7442, 0.9724, 0.0525], ["O", "1a", 0.7542, 0.0437, 0.5989], ["O", "1a", 0.7826, 0.3611, 0.3805], ["O", "1a", 0.888, 0.8314, 0.3259], ["O", "1a", 0.8967, 0.6616, 0.7264], ["O", "1a", 0.9445, 0.18, 0.9175], ["O", "1a", 0.9879, 0.4379, 0.8302]], "relaxed_in": "r²SCAN+U (U = 1 eV on Cr and 1.4 eV on Ti)", "starting_structure": "a calculated one from the Materials Project"}, "values": {"refractive_index_at_long_wavelengths": 1.82, "electronic_permittivity": 3.31, "refractive_index_at_589_nm": 1.78, "refractive_index_at_589_nm_by_polarisation": {"at 34° from a": 1.71, "at 36° from c": 1.81, "at 54° from c": 1.83}, "birefringence_at_long_wavelengths": 0.175, "birefringence_at_589_nm": 0.128, "abbe_number": null, "onset_of_direct_absorption_at_1_per_μm_eV": 1.59, "onset_above_band_gap_eV": 0.03, "onset_of_direct_absorption_at_10_per_μm_eV": 1.59, "direct_absorption_at_589_nm_per_μm": 0.29, "efficiency_of_an_ideal_solar_cell_0.5_μm_thick_by_direct_absorption_percent": 13.9}, "ground_state": {"method": "r²SCAN+U", "program": "dft", "energy_above_hull_meV_per_atom": 58, "magnetic_order": "ferrimagnetic", "kind_of_order_is_decided_in_this_method": false}, "notes_on_the_results": {"notes": ["Every transition is moved up by 0.82 eV, which makes the least direct gap 1.59 eV, as in HSE06. The band gap in HSE06 is 1.56 eV, and without a phonon or the flip of a spin nothing is absorbed between the two.", "The transition across r²SCAN+U's least direct gap, at the zone-boundary point k = (0.5, −0.5, 0), is weak: its Kane energy 2|p|²/m is 0.07 eV, as a mean over polarisations. No transition at that point up to 3.0 eV higher has a mean Kane energy of 1 eV. But absorption is strong just above that gap, so the transition across the least direct gap doesn't describe the edge.", "The polarisations' onsets lie close together: their spread, from where one reaches 1 per μm to where all do, is 0.01 eV.", "Up to 9 eV, the mean ε₂, smoothed by 0.1 eV, has peaks of 0.32 at 2.3 eV, 1.3 at 5.2 eV, 1.7 at 6.9 eV and 2.1 at 8.0 eV.", "Light of 589 nm lies above the direct gap, so the index there is the real part of a complex one, which we haven't tested and which can change fast with the wavelength. The mean index rises by 0.1252 from 656 to 486 nm, for an Abbe number of 6.3, which doesn't count, since the crystal absorbs at or near those wavelengths.", "Sunlight (AM1.5G) offers 26.8 mA/cm² above the band gap of 1.56 eV, of which a film 500 nm thick on a mirror, with no reflection at its front, absorbs 12.2. With only the radiative loss of a perfect absorber with that gap, a film's efficiency would be 13.9%. That is as uncertain as the absorption near the edge.", "The shift exceeds the gap that it corrects, so the strength of the absorption near the edge is uncertain. Where that absorption is strong, the index is uncertain too, even at long wavelengths. In a magnet one shift for all transitions is crude, and those within an ion's own shell, which colour many such crystals, are missing.", "The remaining notes are on the crystal's structure and ground state.", "The crystal's relaxation began in space group R3 with 36 atoms in the primitive cell, and didn't keep that symmetry.", "The magnetic order is undecided, since the lowest states are too close to rank with confidence."]}, "run_times": {"this_property": ["HSE06 single point with band energies (36 atoms, 3×3×3 k-mesh, bands at 7 k-points, spin-polarised): 2.5 min on 32 vCPUs (AMD EPYC).", "r²SCAN+U single point with independent-particle optics (36 atoms, 144 k-points, 36-point k-mesh for the optics, 252 bands, k·p interpolation between the k-points, spin-polarised): 2.6 min on 16 vCPUs (AMD EPYC).", "r²SCAN+U single point with independent-particle optics (36 atoms, 144 k-points, 1 k-point for the optics, 70 empty bands, spin-polarised): 7.3 min on 16 vCPUs (AMD EPYC).", "Together these used 4.0 vCPU-hours."]}}